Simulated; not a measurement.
{"formula": "TiNbVIr", "space_group": "F-43m", "property": "Mössbauer parameters", "of": {"nucleus": "193Ir"}, "method": {"name": "r²SCAN", "program": "dft", "known_error": "In our tests its isomer shifts missed 7 measured ones by 0.12 mm/s on average, of a range of 2.5, but none was in an alloy."}, "notes": ["The parameters are for atoms at rest. They are calculated with harder PAW data than usual. Velocities are for the γ ray of 73 keV.", "The isomer shift is against Ir metal, from the density at the nucleus by a straight line that is fitted to the measured shifts of 7 sites. So few sites make the known error itself unsure, and five of them are complex ions, which we calculated in salts of our own choice.", "The values leave out spin–orbit coupling."], "structure": {"cell": {"a": 6.203}, "sites": [["Ti", "4a", 0, 0, 0], ["Nb", "4c", 0.25, 0.25, 0.25], ["V", "4b", 0.5, 0.5, 0.5], ["Ir", "4d", 0.75, 0.75, 0.75]], "relaxed_in": "r²SCAN", "starting_structure": "a calculated one from the Alexandria database"}, "values": {"sites": {"Ir": {"isomer_shift_mm_per_s": 1.71, "quadrupole_splitting_mm_per_s": 0}}}, "ground_state": {"method": "r²SCAN", "program": "dft", "energy_above_hull_meV_per_atom": 86, "magnetic_order": "none"}, "notes_on_the_results": {"notes": ["By Löwdin's projections, Ir's d orbitals hold 7.86 electrons. These counts move charge from anions to cations, so they compare only between sites with like neighbours, and to about 0.03 electron."]}, "run_times": {"this_property": ["r²SCAN single point with electric field gradients, 2 runs (4 atoms, 800 eV cutoff): 47 s (19×19×19 k-mesh) and 99 s (26×26×26 k-mesh) on 4 vCPUs (AMD EPYC).", "r²SCAN single point (4 atoms, 15×15×15 k-mesh): 13 s on 4 vCPUs (AMD EPYC).", "Together these used 11 vCPU-minutes."]}}